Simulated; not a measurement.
{"formula": "MgCdTe2", "space_group": "I-42d", "property": "point defect", "of": {"defect": "V on Mg's site"}, "method": {"name": "r²SCAN+rVV10 supercell at one k-point, searched from several starting structures in PBEsol, corrected for its size, and set against HSE06's band edges", "program": "VASP 6.6.1, with our DFT code for the band edges and the permittivity, and pydefect 0.10.1 for the correction", "known_error": "Twenty-nine levels of Ti to Cu, nearly all in tetrahedral semiconductors, were 0.2 eV from measured ones on average, but both in gaps of over 3.5 eV were 0.8 too high; formation energies were 0.5 eV off for Schottky and Frenkel pairs, nearly all in halides, and a like calculation of neutral oxygen vacancies was 0.8 eV off."}, "notes": ["Charges from +3 to −3 were calculated, in a supercell of 48 atoms whose images lie 12.1 Å apart. There, at one mean-value k-point, away from Γ, VASP relaxed 34 defect structures with PBEsol, and then, with r²SCAN+rVV10, the best at each charge that the defect held. A relaxation stops, often at its first step in the second functional, once it is predicted to gain under 4 meV more in the first or 8 meV in the second, and that gain is counted. One that runs out of steps may have up to 50 meV left. The size correction (after Kumagai and Oba) uses a static permittivity of 8.6 to 8.7 by axis.", "Where V has a partly filled d or f shell, its levels are less sure, since r²SCAN misplaces such a shell.", "The remaining notes are on the crystal's structure and ground state.", "The gap in r²SCAN+rVV10 is typically 20 to 30% too narrow, by our tests.", "With spin–orbit coupling a gap in r²SCAN+rVV10 is usually too narrow, so it needn't be nearer the real one than the gap without."], "caution": "Some of these results are doubtful; see the notes after them.", "values": {"host_band_gap_eV": 2.45, "stable_charges": [1, 0], "transition_levels": [{"charges": "+1/0", "above_valence_band_eV": 1.13, "below_conduction_band_eV": 1.32}], "formation_energy_with_fermi_level_at_valence_band_top_eV": {"+3": 0.87, "+2": 0.27, "+1": 0.0, "0": 1.13, "-1": 3.71}, "formation_energy_with_fermi_level_in_mid_gap_eV": 1.13, "growth_for_these_energies": {"favours_the_defect": "most", "chemical_potentials_from_elements_at_0_K_eV": {"V": -0.23, "Mg": -1.02}, "in_equilibrium_with": ["solid CdTe from the Materials Project", "solid VTe from the Materials Project"]}, "unpaired_electrons": {"+1": 2, "0": 3}, "capture_of_a_carrier": {"charge_before": 1, "captures": "electron", "zero_phonon_line_eV": 1.32, "relaxation_energy_eV": 0.3, "mean_phonon_energy_meV": 18, "huang_rhys_factor": 17.0, "classical_barrier_to_nonradiative_capture_eV": 0.86, "emission_peak_if_radiative_eV": 1.02, "emission_width_at_300_K_eV": 0.3}}, "structure": {"cell": {"a": 6.471, "c": 12.977}, "sites": [["Mg", "4a", 0, 0, 0], ["Cd", "4b", 0, 0, 0.5], ["Te", "8d", 0.2441, 0.25, 0.125]], "relaxed_in": "r²SCAN+rVV10", "starting_structure": "a calculated one from the Materials Project"}, "ground_state": {"method": "r²SCAN+rVV10", "program": "our DFT code", "energy_above_hull_meV_per_atom": 3, "magnetic_order": "none"}, "notes_on_the_results": {"notes": ["Aligned by the mean electrostatic potential, HSE06's valence-band top lies 0.25 eV below r²SCAN+rVV10's, and its conduction-band bottom 0.09 eV above r²SCAN+rVV10's, whose gap is 2.11 eV with the supercell's settings. These values leave out spin–orbit coupling, which narrows the ground state's gap by 0.26 eV. Unless it is said below, a deep level stays put while those edges move, so its depth changes by that edge's shift.", "No negative state was found to be stable in the gap (though the crossing (0/−1) lies only 0.13 eV inside the conduction band).", "At a charge of +1, with two unpaired electrons and 89% of the atoms' spin on one V, it has 4 Te at 2.68 Å, where Mg had 4 Te at 2.78 Å. At a charge of 0, with three unpaired electrons and 94% of the atoms' spin on one V, it has 4 Te at 2.75 Å, where Mg had 4 Te at 2.78 Å.", "These energies put the crystal 3 meV per atom above its competing phases of other formulas, which is within the functional's error, so it is taken as level with them, which narrows the chemical potentials' range or fixes them.", "At a charge of +1 the defect can capture an electron from the conduction-band bottom, which frees 1.32 eV. The atoms then move, by 4.7 amu^½ Å in mass-weighted distance, and give 0.30 eV to phonons, so the emission peaks at 1.02 eV. Of that relaxation, 0.08 eV is the correction for the cell's size, mostly for the ions' polarisation beyond it. The motion and its forces are only those within the cell. By the forces that set off that motion, the phonons' mean energy is 18 meV, and so the Huang–Rhys factor is 17. That makes the band 0.17 eV wide at half its height in the cold, and 0.30 eV at 300 K. The two states' parabolas cross 0.86 eV up, which is the classical barrier to capture without light. Any error in HSE06's gap passes into these energies. Stiff modes rule the phonons' mean energy, so the Huang–Rhys factor is a lower bound. This isn't the light of a transition within V's own d or f shells, which wasn't calculated. In our tests in GaN, this method's emission peaks were 0.15 to 0.9 eV too low.", "With the Fermi level at the valence-band top, the formation energy is 7.11 eV at a charge of −2 and 12.21 eV at −3. By these runs those charges are never stable, and in a larger cell the defect may not keep them.", "Only the nearest neighbours are listed, so longer bonds may be left out. HSE06 often makes so wide a gap too narrow, by a few tenths of an eV or, in the widest, by over 2 eV, so levels may lie further from one edge or both than is given, and one just inside the true gap may be missed. The edges' error also passes into the formation energies of charged states, and of those with a shallow or localised carrier."]}, "run_times": {"this_property": ["Our DFT code, r²SCAN single point, 2 runs (8 atoms): 8 s (32 k-points) and 11 s (147 k-points) on 4 vCPUs (AMD EPYC).", "Our DFT code, r²SCAN single point with band energies, 3 runs (8 atoms): from 6 s (32 k-points, bands at 3 k-points) to 11 s (32 k-points, bands at 39 k-points) on 4 vCPUs (AMD EPYC), summing to 27 s.", "Our DFT code, HSE06 single point (8 atoms, 32 k-points): 25 s on 16 vCPUs (AMD EPYC).", "Our DFT code, r²SCAN DFPT Γ-point phonons, permittivity and Born charges with their ground state (8 atoms, 75 k-points, further k-points of its own for the field's response): 50 s on 16 vCPUs (AMD EPYC).", "pydefect, finite-size charge corrections, 37 runs: 2 to 3 s each on 4 vCPUs, summing to 77 s.", "Its runs, timed or not, include those on the perfect crystal, and any on an element, but not those behind its hull of competing phases."]}}